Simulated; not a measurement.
{"material": "amorphous Zr₉₅La₅ oxide", "family": "amorphous high-κ oxides", "design": {"base": "Zr", "second": "La", "second_percent": 5, "third": null, "third_percent": 0, "fourth": null, "fourth_percent": 0, "nitrogen": 0}, "nominal_atomic_percent": {"La": 1.68, "O": 66.39, "Zr": 31.93}, "method": "One cell of this glass, which learned potentials quenched from the melt and DFT then relaxed. One cell's values scatter about the glass's. Springs kept the hot anions from pairing. So fast a quench leaves more disorder than a real glass has, and the composition may really crystallise or unmix. VASP then calculated the cells in r²SCAN+rVV10 at one k-point, without spin. A cell counts as relaxed if no force is over 0.15 eV/Å. A learned potential proposes how the ions follow a strain or a field, and directions in which it slides are pinned. That can leave one cell's modulus a fifth too high. The moduli are Voigt's averages, an upper bound. Neighbours are counted within 1.32 times the cation's usual distance to its three nearest anions, and their means are over the cations. The mean bond length averages each kind of bond's median. The formation energy is from the elements' crystals and molecules, whose runs had their own cutoff and k-meshes, with no correction. The electrons' responses are plain r²SCAN's. The spectrum is of independent electrons on a finer mesh, with the empty bands raised by HSE06's shift. Tauc's line is fitted where α is 30,000 to 200,000 per cm, and no gap is given where it ends well below the cells' lowest transitions. The index is at 633 nm, from ε∞ in a finite field, with that spectrum's dispersion.", "check_against_measurements": {"summary": "Against measurements on dense films and bulk glasses of oxides and oxynitrides, this method's mean error, and its root-mean-square error in a change, were: density 1% low and 5% (45 cases); Young's modulus 18% low and 21% (29 cases); index 1% high and 3% (34 cases); dielectric constant κ 3% low and 37% (76 cases); Tauc gap 13% low and 23% (31 cases, and 1 with no value). Over amorphous materials of all sorts, they were 1% high and 2% for 50 bond lengths, and 1% high and 13% for 53 coordination numbers. No formation energy or thermal conductivity was compared.", "properties": {"density": {"bar": "met", "least_change_taken_as_resolved": "12%"}, "Young's modulus": {"bar": "missed, with an error in a change of 21% (23% among films), against a bar of 11% and 64% for predicting no change", "least_change_taken_as_resolved": "26%"}, "refractive index": {"bar": "missed, with an error in a change of 4.1% among films, against a bar of 3.5% and 19% for predicting no change", "least_change_taken_as_resolved": "7%"}, "dielectric constant κ": {"bar": "missed, with an error in a change of 37% (45% among films), against a bar of 15% and 90% for predicting no change", "least_change_taken_as_resolved": "57%"}, "Tauc gap": {"bar": "missed, with an error in a change of 23%, against a bar of 9% and 39% for predicting no change", "least_change_taken_as_resolved": "26%"}, "mean bond length": {"bar": "missed, with an error in a change of 2.7% among films, against a bar of 2% and 22% for predicting no change", "least_change_taken_as_resolved": "4%"}, "mean coordination number": {"bar": "missed, with an error in a change of 13% (15% among films), against a bar of 10% and 69% for predicting no change", "least_change_taken_as_resolved": "17%"}}}, "known_limit": "In the comparison with measurements, five of nine films with much La or Zr had a calculated κ of 1.6 to 1.8 times the measured one, though two of LaLuO₃ had a third too little. So a rise in κ that comes from adding either may not be real.", "atoms_in_the_cell": {"O": 66, "Zr": 33}, "density_g_per_cm3": 5.335, "youngs_modulus_gpa": 121.409, "mean_coordination": 6.303, "mean_bond_length_angstrom": 2.126, "formation_energy_ev_per_atom": -3.65, "bulk_modulus_gpa": 126.055, "shear_modulus_gpa": 45.32, "failures": [], "structure_from_the_learned_potential": {"cubic_cell_side_angstrom": 10.833, "positions_angstrom": {"O": [[7.176, 9.827, 0.627], [4.066, 4.986, 8.889], [10.493, 6.748, 5.253], [9.167, 10.204, 6.003], [7.218, 2.337, 5.238], [3.194, 0.319, 8.448], [5.428, 10.327, 9.475], [8.005, 1.267, 2.508], [9.939, 3.91, 1.909], [6.234, 2.327, 8.92], [10.687, 8.536, 7.3], [6.837, 3.748, 2.235], [10.344, 5.505, 9.259], [7.173, 7.106, 0.654], [5.809, 8.721, 2.642], [1.039, 5.157, 2.896], [8.362, 9.356, 3.502], [4.343, 10.191, 1.234], [7.993, 0.038, 8.135], [7.924, 4.312, 10.439], [6.32, 8.54, 7.937], [9.649, 1.929, 5.594], [8.175, 6.671, 2.925], [1.786, 5.986, 8.02], [4.321, 7.709, 10.549], [6.979, 4.573, 7.148], [0.312, 2.514, 10.455], [9.528, 2.627, 8.173], [2.903, 3.682, 2.326], [1.401, 7.961, 9.867], [7.858, 8.03, 5.967], [10.514, 10.727, 3.878], [4.754, 6.189, 2.212], [2.39, 6.8, 1.221], [10.437, 10.586, 9.114], [2.062, 9.319, 2.14], [5.179, 4.34, 0.26], [1.668, 4.666, 10.558], [4.014, 3.169, 6.175], [8.77, 1.377, 10.813], [10.458, 4.496, 6.8], [6.145, 6.588, 4.799], [4.888, 1.456, 3.045], [1.008, 0.418, 7.085], [6.511, 10.807, 4.38], [2.556, 5.762, 5.304], [4.887, 4.117, 3.809], [2.986, 8.834, 7.472], [4.692, 0.746, 6.388], [2.491, 1.184, 4.747], [4.489, 6.513, 6.825], [10.53, 7.839, 2.966], [3.273, 2.222, 0.359], [0.924, 1.39, 1.906], [8.391, 8.387, 9.662], [6.538, 6.32, 9.129], [1.951, 3.165, 7.717], [8.697, 6.689, 7.818], [8.709, 4.68, 4.557], [1.543, 9.122, 4.964], [3.352, 7.569, 3.675], [10.159, 9.634, 1.024], [5.883, 1.46, 0.639], [1.791, 10.567, 10.476], [4.867, 8.946, 5.625], [9.848, 6.943, 0.709]], "Zr": [[3.917, 8.21, 1.794], [9.88, 0.856, 7.356], [3.069, 5.47, 3.325], [4.745, 3.063, 1.674], [9.998, 5.787, 3.45], [8.529, 8.349, 1.643], [4.738, 9.915, 7.491], [8.347, 3.005, 1.214], [6.41, 5.564, 3.079], [8.564, 8.896, 7.711], [8.637, 3.655, 6.225], [6.251, 8.295, 10.093], [2.728, 1.529, 6.716], [8.592, 6.257, 9.973], [1.158, 3.49, 1.341], [0.353, 3.752, 8.848], [10.408, 8.817, 4.878], [6.562, 6.545, 6.911], [10.723, 0.552, 0.182], [1.425, 9.72, 8.597], [8.519, 0.691, 4.35], [6.607, 8.674, 4.497], [6.176, 0.024, 2.184], [1.55, 0.068, 3.408], [5.304, 2.14, 4.885], [2.743, 6.281, 9.975], [7.087, 0.808, 9.795], [10.687, 6.403, 7.304], [0.739, 8.089, 1.08], [3.156, 7.795, 5.622], [3.267, 4.835, 7.042], [6.021, 4.279, 9.37], [3.734, 0.509, 10.517]]}}, "structure_relaxed_by_dft": {"cubic_cell_side_angstrom": 10.817, "positions_angstrom": {"O": [[7.159, 9.831, 0.616], [4.058, 4.979, 8.863], [10.467, 6.738, 5.238], [9.182, 10.197, 6.013], [7.216, 2.329, 5.25], [3.197, 0.307, 8.415], [5.413, 10.294, 9.469], [7.993, 1.281, 2.507], [9.908, 3.919, 1.905], [6.172, 2.31, 8.919], [10.712, 8.509, 7.279], [6.815, 3.752, 2.21], [10.324, 5.497, 9.245], [7.158, 7.088, 0.667], [5.815, 8.715, 2.63], [1.034, 5.152, 2.902], [8.358, 9.377, 3.485], [4.333, 10.182, 1.238], [7.957, 0.048, 8.116], [7.897, 4.292, 10.416], [6.351, 8.53, 7.939], [9.653, 1.932, 5.581], [8.142, 6.724, 2.961], [1.775, 5.955, 8.018], [4.314, 7.692, 10.536], [6.975, 4.575, 7.153], [0.291, 2.507, 10.435], [9.487, 2.645, 8.166], [2.893, 3.677, 2.317], [1.403, 7.937, 9.86], [7.878, 8.038, 5.958], [10.506, 10.713, 3.868], [4.752, 6.184, 2.212], [2.39, 6.767, 1.234], [10.376, 10.513, 9.079], [2.063, 9.3, 2.115], [5.13, 4.346, 0.248], [1.665, 4.64, 10.539], [4.012, 3.163, 6.162], [8.752, 1.362, 10.786], [10.458, 4.481, 6.776], [6.127, 6.585, 4.801], [4.866, 1.45, 3.04], [0.999, 0.42, 7.094], [6.509, 10.791, 4.373], [2.548, 5.766, 5.299], [4.878, 4.113, 3.799], [3.005, 8.806, 7.466], [4.687, 0.747, 6.367], [2.479, 1.202, 4.739], [4.492, 6.506, 6.822], [10.53, 7.839, 2.968], [3.261, 2.197, 0.372], [0.898, 1.381, 1.895], [8.402, 8.368, 9.689], [6.53, 6.315, 9.127], [1.954, 3.163, 7.701], [8.688, 6.697, 7.817], [8.669, 4.693, 4.539], [1.557, 9.124, 4.951], [3.361, 7.566, 3.672], [10.143, 9.604, 1.004], [5.89, 1.472, 0.646], [1.769, 10.556, 10.429], [4.891, 8.933, 5.625], [9.829, 6.9, 0.743]], "Zr": [[3.917, 8.198, 1.798], [9.857, 0.874, 7.356], [3.057, 5.458, 3.314], [4.736, 3.06, 1.668], [9.973, 5.793, 3.425], [8.512, 8.363, 1.625], [4.753, 9.905, 7.471], [8.33, 2.992, 1.209], [6.407, 5.563, 3.078], [8.576, 8.898, 7.729], [8.62, 3.652, 6.207], [6.234, 8.271, 10.082], [2.721, 1.53, 6.709], [8.578, 6.238, 9.972], [1.14, 3.469, 1.348], [0.363, 3.758, 8.835], [10.405, 8.806, 4.88], [6.568, 6.549, 6.897], [10.695, 0.539, 0.161], [1.418, 9.678, 8.557], [8.524, 0.688, 4.341], [6.626, 8.655, 4.481], [6.163, 0.028, 2.192], [1.561, 0.066, 3.395], [5.299, 2.131, 4.885], [2.749, 6.25, 9.97], [7.065, 0.8, 9.785], [10.675, 6.387, 7.283], [0.741, 8.048, 1.084], [3.17, 7.778, 5.618], [3.259, 4.823, 7.02], [6.001, 4.273, 9.35], [3.712, 0.492, 10.493]]}}, "run_times": ["melt and quench on the learned potential PET-MAD-S 1.6 (with VASP's single points, to correct its pressure), 6 runs (99 to 101 atoms): 3,101 to 14,893 s each on 4 vCPUs (AMD EPYC, Intel Xeon).", "r²SCAN+rVV10 relaxation in VASP, 6 runs (99 to 101 atoms): 346 to 1,426 s each on 16 vCPUs (AMD EPYC).", "r²SCAN response to a field in VASP, 4 runs (101 atoms): 1,678 to 3,259 s each on 16 vCPUs (AMD EPYC, Intel Xeon).", "r²SCAN+rVV10 force constants in VASP, 4 runs (101 atoms): 315 to 711 s each on 16 vCPUs (AMD EPYC, Intel Xeon).", "r²SCAN+rVV10 elastic constants in VASP, 6 runs (99 to 101 atoms): 519 to 1,514 s each on 16 vCPUs (AMD EPYC).", "HSE06 levels in VASP, 4 runs (101 atoms): 254 to 460 s each on 16 vCPUs (AMD EPYC, Intel Xeon).", "r²SCAN optical spectrum in VASP, 4 runs (101 atoms): 938 to 1,289 s each on 16 vCPUs (AMD EPYC, Intel Xeon)."]}